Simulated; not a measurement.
{"formula": "Y3Pd2Si3", "space_group": "Cmcm", "property": "dilute substitutional solute", "of": {"solute": "Se"}, "method": {"name": "r²SCAN supercell, relaxed in a fixed cell and corrected for its strain", "program": "dft", "known_error": "In pure non-magnetic metals, plain r²SCAN missed 22 measured heats of solution by 0.13 eV on average and up to 0.5, 32 changes of volume by 0.6 Å³ and up to 3.8, with transition metals' the worst, and 18 bindings with a vacancy by 0.07 eV and up to 0.2, and all three heats at saturation were 0.3 to 0.7 eV too high; no compound was checked."}, "notes": ["One atom of Se took the place of one of Si or Pd or Y in a supercell of 80 atoms that repeats every 10.4 Å, and the atoms were relaxed in the fixed cell. Each of five unlike sites was calculated.", "An element's sites are numbered in the order in which the structure lists them."], "values": {"replaces": "Si", "site": ["Si", "4c", 0, 0.8358, 0.25], "heat_of_solution_from_its_element_eV": -2.48, "chemical_potential_of_the_replaced_atom_for_that_heat_from_its_element_eV": -1.31, "heat_of_solution_at_saturation_eV": 1.39, "change_of_volume_Å3_per_solute_atom": 1.7}, "structure": {"cell": {"a": 4.255, "b": 10.408, "c": 14.189}, "sites": [["Y", "4c", 0, 0.1317, 0.25], ["Y", "8f", 0, 0.4087, 0.1096], ["Pd", "8f", 0, 0.2995, 0.5965], ["Si", "4c", 0, 0.8358, 0.25], ["Si", "8f", 0, 0.1052, 0.0392]], "relaxed_in": "r²SCAN", "starting_structure": "a calculated one from the Materials Project"}, "ground_state": {"method": "r²SCAN", "program": "dft", "energy_above_hull_meV_per_atom": 4, "magnetic_order": "none"}, "notes_on_the_results": {"notes": ["Its heat of solution on Si1 is −2.48 eV, counted from trigonal Se (space group P3_121), so dissolving it gives off heat. That is for the growth of the host that favours the solute most, with a chemical potential, counted from the element at 0 K, of −1.31 eV for Si, in equilibrium with solid YPdSi from the Materials Project and solid YPd from the Materials Project. The heat would be −1.84 eV on Si2, −0.29 eV on Pd, 0.66 eV on Y1 and 1.63 eV on Y2, in the growth that favours each. So those differences needn't be site preferences. The Se prefers the site of Si1 to that of Pd by 2.19 eV where the host is grown poorest in Si, and the site of Si1 to that of Pd by 1.73 eV where it is poorest in Pd or Y. At saturation the heat on Si1 is 1.39 eV, with chemical potentials, counted from the elements at 0 K, of −3.42 eV for Se and −0.86 eV for Si, in equilibrium with solid Y₃PdSi₃ from Alexandria, solid YPdSi from the Materials Project and solid Y₃SiSe₂ (structure by analogy). That heat depends on how stable solid Y₃PdSi₃ and solid Y₃SiSe₂ really are, for which only a predicted structure was used. The higher the heat at saturation, the less dissolves.", "With the Se on Si1, relaxing moves the nearest atoms: 2 Pd by 0.19 Å outwards; 7 Y by 0.03 Å outwards on average. The Se ends 0.11 Å off the site, and as nearest neighbours has 2 Pd at 2.83 Å and 7 Y at 3.03 to 3.08 Å. By the cell's stress and the host's bulk modulus, each atom of Se would swell the crystal by 1.7 Å³, or 9% of a mean atom's volume. This state has no moments, and no run started with one on the solute.", "On Si2 the Se would change the volume by +4.1 Å³, and has 3 Pd at 2.64 to 3.14 Å, 1 Si at 2.66 Å and 5 Y at 2.94 to 3.04 Å. On Pd it would change the volume by +6.0 Å³, ends 0.64 Å off the site, and has 1 Si at 2.43 Å and 2 Y at 2.83 Å. On Y1 it would change the volume by −0.9 Å³, ends 1.20 Å off the site, and has 1 Si at 2.33 Å. On Y2 it would change the volume by −0.1 Å³, ends 1.33 Å off the site, and has 2 Si at 2.54 Å and 4 Y at 2.79 to 3.03 Å.", "No site between the atoms was calculated. Each cell was relaxed again after the Se had been pushed 0.3 Å off its place, so that no symmetry could hold it. That gained no more than 0.02 eV. A lower form may still have been missed. Zero-point motion and the entropy of vibrations are left out."]}, "run_times": {"this_property": ["Choice of a supercell: 3 s on 16 vCPUs (AMD EPYC).", "r²SCAN single point, 13 runs: from 40 s (16 atoms, 480 k-points) to 3.4 min (80 atoms, 96 k-points) on 16 vCPUs (AMD EPYC), summing to 30 min.", "r²SCAN relaxation in a fixed cell, 15 runs (80 atoms, 18 k-points): from 54 s (5 steps) to 3.0 min (10 steps) on 16 vCPUs (AMD EPYC), summing to 28 min.", "Together these used 15 vCPU-hours.", "Its runs, timed or not, include those on the perfect crystal, but not any shared ones behind its elements' energies and its competing phases."]}}